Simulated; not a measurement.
{"formula": "CoSb3", "space_group": "Im-3", "property": "the thermal expansion, the Grüneisen parameter, and the volume and bulk modulus when warm", "method": {"name": "quasi-harmonic phonons, starting from the crystal as relaxed in r²SCAN", "program": "The DFT code; the learned potential PET-OMAD; the learned potential PET-MAD; the learned potential PET-OMat", "settings": {"functional": "PBEsol", "axes": false}, "run_in": "PBEsol", "by_quantity": ["bulk modulus: PBEsol, Reuss's bound at 300 K, on the crystal relaxed again in that", "Grüneisen parameter, linear thermal expansion: PBEsol, quasi-harmonic to first order, at 300 K, on the crystal relaxed again in that", "heat capacity: PBEsol, quasi-harmonic to first order, at constant pressure, with the electrons' part, if any, at 300 K, on the crystal relaxed again in that", "mean linear thermal expansion: PBEsol, quasi-harmonic to first order, on the crystal relaxed again in that"], "in_general": "Phonons at a few wavevectors are calculated with the crystal pulled and pushed, after relaxing it in the chosen functional. Grüneisen's relation gives the expansion, at the volume of 0 K. Further anharmonicity and magnetic disorder are left out. For 50 simple crystals at 300 K, PBEsol and r²SCAN were typically 5–10% off measurement, and one time in ten a quarter off (Adachi, 2009; Corruccini and Gniewek, 1961; others). The DFT code gives the forces and stresses. Our own scripts take the compliance and the phonons by finite differences, and sum over the modes. Learned potentials, on structures that they relaxed, usually guide the choice of wavevectors and swelling.", "caveats": ["Learned potentials only chose its wavevectors and screened its stability.", "This first-order formula was chosen here over the full quasi-harmonic one because it matched measured expansions better, and this crystal may have been among those compared."]}, "structure": {"cell": {"a": 9.056}, "sites": [["Co", "8c", 0.25, 0.25, 0.25], ["Sb", "24g", 0, 0.1586, 0.334]], "relaxed_in": "r²SCAN", "starting_structure": "a measured one from the Crystallography Open Database"}, "values": {"mean_linear_thermal_expansion_at_300_K_by_PBEsol_in_10⁻⁶/K": 8.6, "mean_linear_thermal_expansion_from_300_to_1000_K_by_PBEsol_in_10⁻⁶/K": 9.1, "mean_Grüneisen_parameter_at_300_K_by_PBEsol": 1.43, "thermal_pressure_coefficient_at_300_K_by_PBEsol_in_MPa/K": 2.45, "Reuss_bulk_modulus_at_300_K_by_PBEsol_in_GPa": "93.2 (and 96.7 at 0 K without vibrations)", "heat_capacity_at_constant_pressure_at_300_K_by_PBEsol_in_J/(K·mol_of_atoms)": 23.8, "volume_at_300_K_with_vibrations_by_PBEsol_in_Å³_per_atom": "22.87 (and 22.67 without them)", "mean_linear_thermal_expansion_at_300_K_in_the_full_quasi-harmonic_approximation_by_PBEsol_in_10⁻⁶/K": 8.9, "share_of_the_positive_part_of_the_expansion_at_300_K_that_modes_with_a_negative_Grüneisen_parameter_cancel_by_PBEsol_in_%": 0}, "notes_on_the_results": {"notes": ["Thermal expansion, quasi-harmonic to first order, in the DFT code with PBEsol, after relaxing the crystal again in that method, to 22.67 Å³ per atom. The calculation is without spin, as the crystal had no moments in r²SCAN. The phonons are frozen waves at one special wavevector, in a supercell of 32 atoms, with the crystal pulled and pushed by up to 0.8%. The wavevectors were chosen by the learned potentials PET-OMAD and PET-MAD, which give 10.0 and 8.4 × 10⁻⁶/K for the mean coefficient, on structures that the potentials relaxed and DFT didn't. In our tests such a set typically missed a denser one's mean coefficient by 1%, and one time in ten by 4%.", "At 300 K the mean linear coefficient is 8.6 × 10⁻⁶/K. The mean coefficient is 5.4 at 100 K, 7.9 at 200 K, 8.9 at 400 K, 9.0 at 500 K, 9.1 at 700 K, 9.3 at 1000 K and 9.3 at 1300 K, and averages 9.1 from 300 to 1000 K. The modes and the stiffness are kept as at 0 K, so a real crystal's coefficient usually rises further when hot.", "At 300 K the coefficient is the mean Grüneisen parameter, 1.43, times the heat capacity, 1.72 J/(K cm³), over three times the bulk modulus, 95.3 GPa by Reuss's bound, all at the volume that zero-point motion gives at 0 K. The first two multiply to the thermal pressure coefficient, by which the pressure rises at fixed volume: 2.45 MPa/K. The full quasi-harmonic approximation, which lets the crystal soften as it swells and here, as a simplification, takes each frequency as a straight line in the strain, gives 8.9 × 10⁻⁶/K, which is no surer.", "The lowest third of the modes, at 91 cm⁻¹ on average and with 94% of their kinetic energy on Sb, have a Grüneisen parameter of 0.89, and add 1.9 × 10⁻⁶/K to the mean coefficient. For the middle third (149 cm⁻¹, 95% on Sb) those are 1.57 and 3.2, and for the highest (243 cm⁻¹, 64% on Co) 1.84 and 3.5. In our test, a finer set of wavevectors typically moved such a parameter by under 0.1, but by up to 0.4, and a frequency by up to 6%. The electrons add 0.1 × 10⁻⁶/K to the mean coefficient. No mode at these wavevectors has a negative Grüneisen parameter.", "Zero-point motion changes the static crystal's volume by +0.35%, and warming to 300 K by a further +0.53%, which makes 22.87 Å³ per atom. That takes the bulk modulus from the static crystal's 96.7 GPa to 93.2. The heat capacity at 300 K is 23.6 J/(K·mol of atoms) at constant volume, and 23.8 at constant pressure.", "The calculated modes' frequencies follow, in cm⁻¹ at the volume of 0 K, with each one's Grüneisen parameter under an even pressure in brackets. At N: 59 (0.58), 60 (0.63), 60 (0.53), 70 (0.03), 75 (0.80), 82 (0.67), 82 (0.96), 85 (0.54), 92 (1.35), 94 (0.81), 101 (0.92), 103 (1.05), 119 (1.72), 120 (1.26), 123 (0.87), 124 (1.53), 125 (1.64), 128 (1.35), 132 (1.60), 135 (1.19), 142 (1.62), 142 (1.35), 143 (1.29), 143 (1.65), 143 (1.71), 150 (1.59), 154 (1.61), 155 (1.58), 172 (1.68), 172 (1.83), 175 (1.65), 180 (1.78), 182 (1.64), 183 (1.77), 184 (1.67), 188 (1.64), 248 (1.87), 250 (1.78), 251 (1.75), 253 (1.81), 259 (2.01), 262 (1.98), 263 (1.92), 265 (1.87), 270 (1.99), 271 (1.98), 274 (1.91), 281 (1.90).", "In DFT the crystal is stable at the wavevectors that were calculated, near the volume that zero-point motion gives it, and hasn't been tested elsewhere. The electrons are smeared by 0.25 eV, which can hide an instability that comes from states near the Fermi level. The crystal is stable throughout the zone in the learned potentials PET-OMAD, PET-MAD and PET-OMat, on structures that the potentials relaxed and DFT didn't. Left out are defects, melting and other changes of phase, and any anharmonicity beyond the modes' shift with strain."], "on_the_method": {"caveats": ["The wavevectors were chosen by the learned potentials PET-OMAD and PET-MAD, which give 10.0 and 8.4 × 10⁻⁶/K for the mean coefficient, on structures that the potentials relaxed and DFT didn't. In our tests such a set typically missed a denser one's mean coefficient by 1%, and one time in ten by 4%.", "For the middle third (149 cm⁻¹, 95% on Sb) those are 1.57 and 3.2, and for the highest (243 cm⁻¹, 64% on Co) 1.84 and 3.5. In our test, a finer set of wavevectors typically moved such a parameter by under 0.1, but by up to 0.4, and a frequency by up to 6%."]}}, "run_times": {"this_calculation": ["PBEsol single point, 13 runs (16 atoms): from 9 s (3×3×3 k-mesh) to 17 s (5×5×5 k-mesh) on 4 vCPUs (AMD EPYC), summing to 2.7 min.", "PBEsol single point, 26 runs (32 atoms, 48 k-points): 32 s to 1.9 min each on 16 vCPUs (AMD EPYC), summing to 26 min.", "PBEsol relaxation (16 atoms, 4×4×4 k-mesh, 5 steps): 61 s on 4 vCPUs (AMD EPYC).", "The learned potential PET-OMAD, relaxation, and quasi-harmonic phonons in supercells (16-atom unit cell): 2.5 min on 4 vCPUs (AMD EPYC).", "The learned potential PET-MAD, relaxation, and quasi-harmonic phonons in supercells (16-atom unit cell): 2.6 min on 4 vCPUs (AMD EPYC).", "The learned potential PET-OMat, relaxation, and quasi-harmonic phonons in supercells (16-atom unit cell): 2.6 min on 4 vCPUs (AMD EPYC).", "Together these used 7.7 vCPU-hours."]}}